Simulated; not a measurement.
{"formula": "La3PdO", "space_group": "Pnma", "property": "electric field gradients and quadrupole couplings", "method": {"name": "r²SCAN", "program": "dft", "known_error": "In our tests on 74 crystals, 83 quadrupole couplings of various elements lay typically 10% from the measured ones, and within 25% four times in five, though small ones can be far off."}, "notes": ["The gradients are for atoms at rest. Vzz is the tensor's principal value of largest size. A coupling is the size of eQVzz/h, for the isotope's tabulated quadrupole moment Q (Stone, IAEA, INDC(NDS)-0833, 2021). A site's number counts its element's sites in the structure's order."], "caution": "Some of these results are doubtful; see the notes after them.", "structure": {"cell": {"a": 7.196, "b": 10.161, "c": 6.765}, "sites": [["La", "4c", 0.0269, 0.25, 0.1179], ["La", "8d", 0.1899, 0.0556, 0.6882], ["Pd", "4c", 0.4099, 0.25, 0.9477], ["O", "4a", 0, 0, 0]], "relaxed_in": "r²SCAN", "starting_structure": "a guess, made by putting other elements into another crystal's structure, and relaxing or resizing it with learned potentials"}, "values": {"sites": {"La1": {"Vzz_1e21_V_per_m2": 10.0, "asymmetry": 0.19, "Vzz_axis": "at 81° to its shortest bond (to O)", "isotope": "139La", "quadrupole_coupling_size_MHz": 49.8, "highest_NQR_line_MHz": 10.6}, "La2": {"Vzz_1e21_V_per_m2": -11.0, "asymmetry": 0.73, "Vzz_axis": "at 23° to its shortest bond (to O)", "isotope": "139La", "quadrupole_coupling_size_MHz": 54.8, "highest_NQR_line_MHz": 11.1}, "Pd": {"Vzz_1e21_V_per_m2": null}, "O": {"Vzz_1e21_V_per_m2": 0.86, "asymmetry": 0.43, "isotope": "17O", "quadrupole_coupling_size_MHz": 0.533, "highest_NQR_line_MHz": 0.155}}}, "ground_state": {"method": "r²SCAN", "program": "dft", "energy_above_hull_meV_per_atom": 29, "magnetic_order": "none"}, "notes_on_the_results": {"notes": ["In 10²¹ V/m², Vzz comes out as +7.27 (asymmetry 0.21) at Pd. That isn't given as a value, since it's what is left of large parts that cancel, on which our codes have disagreed.", "At O, a coarser mesh of k-points may change the gradient by up to a quarter, or by 0.04 × 10²¹ V/m² where it is small."]}, "run_times": {"this_property": ["r²SCAN single point with electric field gradients, 2 runs (20 atoms): 25 s (200 k-points) and 38 s (392 k-points) on 16 vCPUs (Intel Xeon)."]}}